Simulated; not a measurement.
{"formula": "La3In", "space_group": "I4/mmm", "property": "Bader charges", "method": {"name": "r²SCAN, with Bader's analysis of the density", "program": "our DFT code", "known_error": "In our tests on over 100 crystals, our DFT code's and VASP's mean charges of an element differed by 0.01 e in the median, and by about 0.3 e at most, in perchlorates, where our DFT code's match a calculation with all the electrons."}, "notes": ["Sites are numbered by element in the order of the structure's list, and are given only where an element's atoms differ by 0.05 e or more.", "A Bader charge is not an oxidation state: in a salt it's usually smaller, and in an alloy it also counts how the atoms share the space.", "Our own script averages the atoms' charges, and gives any maximum of the density on a bond between two like atoms of a non-metal or metalloid to those atoms.", "Electrons between the atoms, as in an electride, count as an atom's unless the density has a maximum there."], "caution": "The crystal's structure or ground state is in some doubt; see the notes after the results.", "structure": {"cell": {"a": 4.992, "c": 10.44}, "sites": [["La", "2a", 0, 0, 0], ["La", "4d", 0, 0.5, 0.25], ["In", "2b", 0, 0, 0.5]], "relaxed_in": "r²SCAN", "starting_structure": "a calculated one from the Alexandria database"}, "values": {"mean_charges_e": {"La": 0.53, "In": -1.6}, "charges_of_unlike_sites_e": {"La1": 0.46, "La2": 0.57}, "mean_basin_volumes_Å3": {"La": 30.2, "In": 39.4}}, "ground_state": {"method": "r²SCAN", "program": "our DFT code", "energy_above_hull_meV_per_atom": 25, "magnetic_order": "ferromagnetic", "kind_of_order_is_decided_in_this_method": false}, "notes_on_the_results": {"notes": ["The remaining notes are on the crystal's structure and ground state.", "The crystal lies 25 meV per atom above another structure of this formula, one built by analogy with a form of Pr₃In, in space group P6_3/mmc.", "Another structure of this formula, a measured one (COD 1538828) in space group Pm-3m, lies 19 meV per atom below the crystal.", "The magnetic order is undecided, since the lowest states are too close to rank with confidence. DFT often gives a metal weak moments that the real one lacks, so this one's may not be real."]}, "run_times": {"this_property": ["Our DFT code, r²SCAN single point with Bader charges (4 atoms, 1,600 k-points, spin-polarised): 81 s on 4 vCPUs (Intel Xeon)."]}}